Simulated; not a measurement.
{"formula": "ZrTi3Fe2", "space_group": "P4/mmm", "property": "optical response and colour of a metal", "method": {"name": "r²SCAN", "program": "dft", "known_error": "In our tests on 21 metals, its reflectance near 633 nm missed the measured one by 4 percentage points in the median, but by 19 to 28 in copper, TiN and AuAl₂, and in an earlier test by 38 in VN."}, "notes": ["The spectrum is that of independent particles, without local fields or spin–orbit coupling. The free electrons' damping isn't calculated, but taken as 0.1 eV. The transitions between bands are smeared by 0.1 eV, and their lifetimes, which would smooth peaks and dips, are left out.", "A reflectance is a flat surface's at normal incidence, and the colour is that of its mirror reflection in daylight. They and ε are means over polarisations. The film is free-standing and has that mean ε, and the sunlight is AM1.5G. The sphere is far smaller than the wavelength, and a value for a range is a mean over photon energy. The dip is the lowest clear local minimum from 390 to 750 nm, and its place is only rough.", "These are the figures of the magnetic order that is given, and can change much with that order. The plasma energy and colour can be far off if the moments are false.", "The lowest plasmon is taken as the first energy at which ε₁ rises through zero with an ε₂ under 2, or under 5 if that zero is sharp. The strongest peak of energy loss can lie far higher. Over 8 eV ε₁ often grazes zero, so the plasmon can be many eV wide, and another zero could have counted. Its energy hasn't been tested against measurement.", "The remaining notes are on the crystal's structure and ground state.", "r²SCAN puts the magnetic metals Cr, Fe and Co too low in energy beside many of their compounds, so one that has been made can seem unstable, most of all where that element is among its competing phases.", "r²SCAN can give a metal moments that are too large, or that the real one lacks, and can choose the wrong order."], "values": {"unscreened_plasma_energy_of_free_electrons_eV": 3.89, "least_unscreened_plasma_energy_over_polarisations_eV": 2.68, "polarisation_of_plasmon_and_onset": "across c", "lowest_plasmon_eV": 9.77, "interband_onset_eV": null, "reflectance_percent": {"450 nm": 52, "550 nm": 54, "633 nm": 58, "650 nm": 58}, "permittivity_at_633_nm": {"ε1": -0.94, "ε2": 26}, "dip_in_reflectance": {"wavelength_nm": 410, "reflectance_percent": 51}, "interband_ε2": {"0.5 eV": 70, "0.75 eV": 53, "1 eV": 37, "1.25 eV": 30, "1.5 eV": 30, "2 eV": 24, "3 eV": 19, "5 eV": 8.6}, "plasmonic_quality_−ε1/ε2_at_633_nm": 0.04, "colour_CIELAB": {"L*": 79, "a*": 2, "b*": 3, "C*": 3}, "sunlight_absorbed_by_an_opaque_piece_percent": 40, "daylight_through_a_10_nm_film_percent": 20, "width_of_hyperbolic_range_eV": 0.0, "absorption_of_a_small_sphere_in_water_um2_per_um3": {"400 to 700 nm": 12, "700 to 1350 nm": 4.6}, "mean_interband_ε2_from_800_to_2500_nm": 41}, "structure": {"cell": {"a": 3.036, "c": 10.119}, "sites": [["Zr", "1a", 0, 0, 0], ["Ti", "1d", 0.5, 0.5, 0.5], ["Ti", "2h", 0.5, 0.5, 0.2149], ["Fe", "2g", 0, 0, 0.3521]], "relaxed_in": "r²SCAN", "starting_structure": "a calculated one from the Alexandria database"}, "ground_state": {"method": "r²SCAN", "program": "dft", "energy_above_hull_meV_per_atom": 58, "magnetic_order": "ferrimagnetic"}, "notes_on_the_results": {"notes": ["The free electrons' plasma energy is 3.89 eV (4.4 across c and 2.7 along c). The plasmon is given for light polarised across c, where the crystal conducts best. That polarisation's ε₁ first rises through zero at 1.28 eV, but with an ε₂ of 25 that is too damped to count as a plasmon. The lowest zero that is sharp, or has little loss, is the plasmon at 9.77 eV.", "For light polarised across c, the ε₂ of the transitions between bands is already over 1 at 0.3 eV, the lowest energy that is looked at, so no onset is given. A clear window, in which it stays under 1 just above the plasmon, is looked for only where the plasmon lies under 5 eV.", "The absorption of a small sphere of it in water has no strong, clear peak between 0.5 and 5 eV, but rises to 52 μm² per μm³ by 5 eV. The sphere's plasmon needs ε₁ near −3.5 and a small ε₂.", "From 1.39 eV to 1.95 eV, ε₁ is negative for one polarisation and positive for another, and that is the widest of several such stretches. But to count as hyperbolic it has to be larger in size than ε₂ in both, and no such range is 0.05 eV wide. Within that stretch it comes nearest at 1.84 eV, where ε is 3.4 + 26i across c and −4.6 + 25i along c."]}, "run_times": {"this_property": ["r²SCAN single point with independent-particle optics (6 atoms, 1,024 k-points, 103 bands, k·p interpolation between the k-points, spin-polarised): 4.5 min on 4 vCPUs (Intel Xeon)."]}}